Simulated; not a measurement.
{"formula": "MgHfN2", "space_group": "Pnma", "property": "band gap under pressure", "method": {"name": "r²SCAN, from cells of slightly less and more volume with the shape and atoms relaxed, at 0 K", "program": "dft", "known_error": "In our tests of r²SCAN on nine mostly stiff crystals without moments, the gap's dE/d ln V was on average 1.0 eV from the measured one and its dE/dP 7 meV per GPa, though a soft crystal's error per GPa can be many times that."}, "notes": ["The slopes leave out spin–orbit coupling, which can change them.", "The remaining notes are on the crystal's structure and ground state.", "The gap in r²SCAN is typically 20 to 30% too narrow, by our tests."], "structure": {"cell": {"a": 6.368, "b": 4.419, "c": 7.386}, "sites": [["Mg", "4c", 0.0783, 0.25, 0.1187], ["Hf", "4c", 0.0878, 0.25, 0.6304], ["N", "4c", 0.4157, 0.25, 0.632], ["N", "4c", 0.4206, 0.25, 0.1152]], "relaxed_in": "r²SCAN", "starting_structure": "a calculated one from the Alexandria database"}, "values": {"gap_slope_with_pressure_meV_per_GPa": -11.4, "gap_slope_with_log_volume_eV": 1.88, "least_direct_gap_slope_with_log_volume_eV": 1.42, "hydrostatic_bulk_modulus_GPa": 164}, "ground_state": {"method": "r²SCAN", "program": "dft", "energy_above_hull_meV_per_atom": 49, "band_gap_eV": 1.98, "band_gap_with_spin_orbit_eV": 1.98, "magnetic_order": "none"}, "notes_on_the_results": {"notes": ["With 2% less and more volume (steps of 0.02 in ln V), and the shape and atoms relaxed, the pressure changes by +3.43 and −3.15 GPa, which is a bulk modulus of 164 GPa. Each 1% of volume changes a by 0.37%, b by 0.23% and c by 0.40%.", "The r²SCAN gap changes by −39 meV when squeezed and by +36 meV when stretched, so dE/d ln V is 1.88 eV and dE/dP is −11.4 meV per GPa.", "The least direct gap changes by −29 meV when squeezed and by +27 meV when stretched, so its dE/d ln V is 1.42 eV and its dE/dP is −8.6 meV per GPa.", "The remaining notes are on the crystal's structure and ground state.", "The crystal lies 49 meV per atom above another structure of this formula, one built by analogy with a form of MgZrN₂, in space group I4_1/amd."]}, "run_times": {"this_property": ["r²SCAN relaxation in a fixed cell, 8 runs (16 atoms, 200 k-points): from 9 s (2 steps) to 22 s (5 steps) on 16 vCPUs (AMD EPYC), summing to 1.8 min.", "r²SCAN single point with band energies, 3 runs (16 atoms, bands at 56 k-points): from 19 s (48 k-points) to 19 s (54 k-points) on 4 vCPUs (AMD EPYC), summing to 57 s.", "Together these used 33 vCPU-minutes."]}}